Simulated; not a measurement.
{"material": "amorphous Ge₂Sc₂O₇ on Si", "family": "amorphous insulators on silicon, germanium and other cubic channels", "design": {"channel": "Si", "host": "Sc", "guest": "Ge", "share": 0.5, "nitrogen": 0}, "what": "one periodic stack of amorphous Ge₂Sc₂O₇ and Si(001), with two interfaces", "formula": "Sc22Ge22O93Si88", "method": "A stack is periodic, with two abrupt interfaces on Si(001), and has no native oxide, interlayer, hydrogen or fixed charge. The insulator has just enough extra anions to take the electrons of the faces' cut bonds. The insulator was melted and quenched between the faces by the learned potential PET-MAD, with every mass set to 25 u, under restraints that keep the channel whole, its back bonds free of anions, the anions apart and the film unpolarised. Then r²SCAN relaxed it for up to about eight steps at one k-point, with the channel's inner planes held, and lined up the two sides by the potentials at their atoms. The insulator's edges are medians over 6 cells of the glass alone, which PET-MAD quenched and r²SCAN relaxed. They are from PBE0 with 1/ε∞ of exact exchange, in one snapshot of PET-MAD's zero-point and 300 K vibrations. The channel's edges are HSE06's at r²SCAN's lattice, with the valence edge raised as spin–orbit coupling raises r²SCAN's. The code is our DFT code, but for the channel's lattice and spin–orbit shift and the glass's ε∞, which are VASP's.", "check_against_measurements": {"summary": "This method failed its check, against internal photoemission from one group on 12 channels and photoemission from seven groups on silicon. Between channels, a change in the insulator's conduction edge over the channel's valence edge was 0.68 eV off (root mean square), where 0.5 was allowed and predicting no change gives 0.70. A change of insulator was 0.69 eV off for electrons, against 0.64, and 0.87 for holes, against 0.92. Without silica, both were about twice as far off as predicting no change. Against internal photoemission, the conduction edges of insulators other than silica lay 0.5 eV too low on silicon, on average, and 0.5 eV too high on germanium. Barriers for holes were 0.7 eV too high on average, and Al₂O₃'s and HfO₂'s on silicon 0.9 to 2.3 eV too high. Nine of the alloy channels weren't compared, SiGe among them. The channel's gap, which the barrier for electrons subtracts, is unchecked, as are the density, the permittivity and the bonds.", "properties": {}}, "caveats": ["The potential feels no long-range field, and it sets where the ions near the interface end up, and so the interface's dipole. Melting eight pairs again in r²SCAN moved their mean barriers by up to 0.7 eV, and the standard errors leave that out.", "A stack has a gap if r²SCAN gives it over 0.3 eV at its one k-point. The others are averaged in, and the mean is unsound if they are the majority.", "By our own rule, a cell is partly crystallised if its cations' strongest Bragg peak is over half a perfect crystal's. Glassy ones have 0.15 to 0.4 of it, and some lie between.", "The hybrid's gaps of these glasses can miss those of real films by about 2 eV either way. Silica's is 9.9 eV against a measured 8.9 (Afanas'ev and Stesmans, 2000)."], "against_photoemission": "This very pair wasn't compared. In the check's LaScO₃ on Si, the insulator's conduction edge over the channel's valence edge is 0.18 eV below one group's measured value, and the barrier for holes is within 0.1 eV of what follows from that group's gap of the insulator. In the check's Sc₂O₃ on Si, the insulator's conduction edge over the channel's valence edge is 0.33 eV below one group's measured value, and the barrier for holes is 0.51 eV above what follows from that group's gap of the insulator. This design may miss by another amount.", "this_stack": {"electron_barrier_ev": 0.874, "hole_barrier_ev": 4.0, "r2scan_gap_at_one_k_point_ev": 1.028}, "mean_of_all_stacks": {"electron_barrier_ev": 1.202, "hole_barrier_ev": 3.672, "percent_with_a_gap": 60.0}, "partly_crystallised": false, "strongest_bragg_peak_of_the_cations": 0.277, "mean_atom_of_the_channel_faces": {"bonds_to_insulator_anions": 2.0, "bonds_to_insulator_cations": 0.0, "bonds_along_the_face": 0.0, "share_with_under_four_bonds": 0.0}, "largest_force_left_ev_angstrom": 0.128, "quench_ps": 14.1, "structure_from_learned_potential": {"lattice_angstrom": [[10.88, 0.0, 0.0], [0.0, 10.88, 0.0], [0.0, 0.0, 31.911]], "sites_fractional": [["Si", 0.0198, 0.0272, 0.4261], ["Si", 0.2296, 0.229, 0.4283], ["Si", 0.9678, 0.4665, 0.4309], ["Si", 0.2687, 0.7735, 0.4259], ["Si", 0.48, 0.9779, 0.4252], ["Si", 0.7639, 0.2553, 0.4264], ["Si", 0.5173, 0.5311, 0.431], ["Si", 0.7293, 0.7399, 0.4272], ["Si", 0.1198, 0.3726, 0.3864], ["Si", 0.3717, 0.1244, 0.3846], ["Si", 0.1227, 0.8777, 0.3848], ["Si", 0.3734, 0.6254, 0.3851], ["Si", 0.6208, 0.3769, 0.3884], ["Si", 0.8776, 0.1281, 0.3818], ["Si", 0.6246, 0.8763, 0.3826], ["Si", 0.8725, 0.6208, 0.3877], ["Si", 0.0022, 0.2521, 0.3402], ["Si", 0.2493, 0.9993, 0.3409], ["Si", 0.9972, 0.7479, 0.3434], ["Si", 0.2476, 0.4976, 0.3432], ["Si", 0.4986, 0.252, 0.3432], ["Si", 0.7516, 0.0004, 0.341], ["Si", 0.4992, 0.7484, 0.3409], ["Si", 0.7467, 0.4995, 0.3429], ["Si", 0.125, 0.125, 0.2983], ["Si", 0.375, 0.375, 0.2983], ["Si", 0.125, 0.625, 0.2983], ["Si", 0.375, 0.875, 0.2983], ["Si", 0.625, 0.125, 0.2983], ["Si", 0.875, 0.375, 0.2983], ["Si", 0.625, 0.625, 0.2983], ["Si", 0.875, 0.875, 0.2983], ["Si", 0.0, 0.0, 0.2557], ["Si", 0.25, 0.25, 0.2557], ["Si", 0.0, 0.5, 0.2557], ["Si", 0.25, 0.75, 0.2557], ["Si", 0.5, 0.0, 0.2557], ["Si", 0.75, 0.25, 0.2557], ["Si", 0.5, 0.5, 0.2557], ["Si", 0.75, 0.75, 0.2557], ["Si", 0.125, 0.375, 0.2131], ["Si", 0.375, 0.125, 0.2131], ["Si", 0.125, 0.875, 0.2131], ["Si", 0.375, 0.625, 0.2131], ["Si", 0.625, 0.375, 0.2131], ["Si", 0.875, 0.125, 0.2131], ["Si", 0.625, 0.875, 0.2131], ["Si", 0.875, 0.625, 0.2131], ["Si", 0.0, 0.25, 0.1705], ["Si", 0.25, 0.0, 0.1705], ["Si", 0.0, 0.75, 0.1705], ["Si", 0.25, 0.5, 0.1705], ["Si", 0.5, 0.25, 0.1705], ["Si", 0.75, 0.0, 0.1705], ["Si", 0.5, 0.75, 0.1705], ["Si", 0.75, 0.5, 0.1705], ["Si", 0.125, 0.125, 0.1278], ["Si", 0.375, 0.375, 0.1278], ["Si", 0.125, 0.625, 0.1278], ["Si", 0.375, 0.875, 0.1278], ["Si", 0.625, 0.125, 0.1278], ["Si", 0.875, 0.375, 0.1278], ["Si", 0.625, 0.625, 0.1278], ["Si", 0.875, 0.875, 0.1278], ["Si", 0.008, 0.9948, 0.085], ["Si", 0.2499, 0.2497, 0.0839], ["Si", 0.0027, 0.5007, 0.0835], ["Si", 0.2446, 0.7502, 0.0843], ["Si", 0.5003, 0.0037, 0.0856], ["Si", 0.7488, 0.2493, 0.0852], ["Si", 0.5028, 0.4998, 0.0842], ["Si", 0.75, 0.7458, 0.085], ["Si", 0.1294, 0.3763, 0.0395], ["Si", 0.3768, 0.1248, 0.0408], ["Si", 0.1229, 0.8696, 0.0372], ["Si", 0.3734, 0.6266, 0.0436], ["Si", 0.6277, 0.3732, 0.0401], ["Si", 0.8814, 0.1231, 0.0464], ["Si", 0.6242, 0.8756, 0.045], ["Si", 0.8746, 0.6233, 0.0401], ["Si", 0.9868, 0.2564, 0.0011], ["Si", 0.2775, 0.976, 0.9984], ["Si", 0.9609, 0.7735, 0.9942], ["Si", 0.272, 0.491, 0.9973], ["Si", 0.4757, 0.2763, 0.9983], ["Si", 0.7659, 0.989, 0.0058], ["Si", 0.4823, 0.7693, 0.0031], ["Si", 0.7814, 0.4679, 0.9982], ["O", 0.1422, 0.8736, 0.811], ["O", 0.8849, 0.361, 0.9845], ["O", 0.537, 0.2136, 0.8664], ["O", 0.2156, 0.848, 0.5548], ["O", 0.5528, 0.2448, 0.5161], ["O", 0.5329, 0.0067, 0.4711], ["O", 0.3016, 0.2825, 0.9011], ["Ge", 0.6537, 0.5388, 0.604], ["O", 0.6958, 0.8476, 0.8159], ["Sc", 0.9048, 0.3242, 0.9099], ["O", 0.1904, 0.0328, 0.8671], ["Sc", 0.4597, 0.559, 0.838], ["Ge", 0.6341, 0.9401, 0.5834], ["O", 0.5422, 0.6963, 0.873], ["O", 0.5354, 0.8677, 0.6224], ["O", 0.7163, 0.1647, 0.4621], ["Ge", 0.775, 0.0078, 0.6668], ["O", 0.0153, 0.5151, 0.4747], ["O", 0.5471, 0.6926, 0.9664], ["Sc", 0.6217, 0.6001, 0.9225], ["O", 0.4128, 0.7251, 0.5395], ["Ge", 0.3661, 0.5609, 0.6513], ["Sc", 0.5652, 0.6613, 0.5143], ["O", 0.8742, 0.5987, 0.5593], ["O", 0.3478, 0.78, 0.7683], ["O", 0.9509, 0.7987, 0.6197], ["Sc", 0.4686, 0.2293, 0.7948], ["O", 0.8957, 0.1808, 0.7507], ["Ge", 0.8128, 0.5376, 0.7255], ["Sc", 0.2639, 0.7367, 0.7138], ["O", 0.6963, 0.8005, 0.5602], ["O", 0.894, 0.4934, 0.6797], ["O", 0.7705, 0.7151, 0.8945], ["O", 0.2094, 0.9518, 0.6267], ["O", 0.9036, 0.2404, 0.6436], ["O", 0.7298, 0.3383, 0.706], ["Ge", 0.9347, 0.7171, 0.8923], ["Sc", 0.232, 0.0518, 0.8001], ["Ge", 0.4585, 0.3086, 0.9032], ["Sc", 0.6895, 0.7483, 0.7662], ["Ge", 0.2021, 0.4896, 0.7628], ["O", 0.6075, 0.5346, 0.5529], ["O", 0.5227, 0.5835, 0.6353], ["O", 0.7381, 0.6644, 0.6253], ["O", 0.1219, 0.0644, 0.7475], ["Ge", 0.8464, 0.9129, 0.5018], ["O", 0.346, 0.9114, 0.7016], ["Ge", 0.3371, 0.3009, 0.7037], ["Sc", 0.9393, 0.7979, 0.6837], ["O", 0.2192, 0.5584, 0.9549], ["Ge", 0.6552, 0.8119, 0.8659], ["O", 0.0333, 0.5775, 0.8881], ["O", 0.0632, 0.2919, 0.8785], ["O", 0.8623, 0.3618, 0.4412], ["O", 0.2997, 0.2866, 0.4676], ["O", 0.689, 0.0907, 0.7034], ["Sc", 0.0193, 0.5098, 0.5362], ["Sc", 0.0679, 0.9216, 0.585], ["Ge", 0.2543, 0.7165, 0.5249], ["O", 0.221, 0.7667, 0.8942], ["O", 0.9815, 0.7142, 0.9483], ["O", 0.5163, 0.4576, 0.8968], ["O", 0.4703, 0.5117, 0.4797], ["O", 0.9854, 0.8699, 0.8838], ["O", 0.3787, 0.8711, 0.4355], ["Sc", 0.2034, 0.0131, 0.6857], ["O", 0.0221, 0.208, 0.9542], ["Ge", 0.8159, 0.3647, 0.6585], ["O", 0.1774, 0.5919, 0.5436], ["O", 0.7101, 0.3967, 0.6194], ["O", 0.3117, 0.1504, 0.6952], ["Sc", 0.6951, 0.3148, 0.84], ["O", 0.2057, 0.3799, 0.7224], ["Ge", 0.6158, 0.1033, 0.5052], ["O", 0.5191, 0.2338, 0.9493], ["O", 0.0094, 0.3552, 0.5682], ["Sc", 0.9373, 0.5069, 0.8221], ["Sc", 0.2063, 0.3573, 0.8476], ["Ge", 0.4331, 0.9012, 0.7485], ["O", 0.6203, 0.6427, 0.4458], ["O", 0.3264, 0.7222, 0.6479], ["O", 0.288, 0.2251, 0.8123], ["O", 0.0999, 0.4349, 0.8019], ["O", 0.2338, 0.5116, 0.624], ["O", 0.1366, 0.6298, 0.7488], ["Sc", 0.6469, 0.1046, 0.9142], ["Sc", 0.1646, 0.1579, 0.9157], ["O", 0.5725, 0.842, 0.7288], ["Sc", 0.3474, 0.8517, 0.6039], ["O", 0.3298, 0.3354, 0.5648], ["O", 0.3822, 0.8721, 0.9865], ["O", 0.8619, 0.8851, 0.9878], ["O", 0.6243, 0.9395, 0.8949], ["Ge", 0.7408, 0.206, 0.738], ["O", 0.7636, 0.7986, 0.4738], ["O", 0.7507, 0.0212, 0.5256], ["O", 0.3848, 0.3665, 0.6545], ["O", 0.7452, 0.4996, 0.9506], ["O", 0.9579, 0.9685, 0.468], ["O", 0.7765, 0.2121, 0.8895], ["O", 0.1249, 0.1256, 0.4418], ["O", 0.9298, 0.8439, 0.5428], ["O", 0.7421, 0.0266, 0.6141], ["O", 0.3758, 0.385, 0.9847], ["Ge", 0.8432, 0.7383, 0.5814], ["O", 0.0097, 0.0877, 0.5816], ["O", 0.8257, 0.4283, 0.8623], ["O", 0.2795, 0.5257, 0.8686], ["O", 0.9045, 0.9078, 0.7609], ["O", 0.6647, 0.2065, 0.7856], ["O", 0.5435, 0.4001, 0.8135], ["O", 0.8762, 0.6875, 0.735], ["O", 0.7564, 0.8506, 0.6774], ["Ge", 0.9651, 0.0397, 0.7398], ["O", 0.4623, 0.3188, 0.7382], ["Sc", 0.5113, 0.5054, 0.7502], ["Ge", 0.0166, 0.2333, 0.6016], ["Ge", 0.1899, 0.6094, 0.9037], ["Sc", 0.4131, 0.3478, 0.5108], ["O", 0.1022, 0.8342, 0.7075], ["O", 0.6607, 0.595, 0.7146], ["Ge", 0.1372, 0.8798, 0.8661], ["Sc", 0.0223, 0.7683, 0.7766], ["O", 0.1576, 0.2493, 0.6304], ["O", 0.2206, 0.7286, 0.4715], ["O", 0.9369, 0.0089, 0.6831], ["O", 0.3444, 0.5013, 0.7879], ["O", 0.5345, 0.0236, 0.5533], ["O", 0.8244, 0.4664, 0.774], ["O", 0.2297, 0.0443, 0.9572], ["O", 0.7053, 0.0719, 0.9703], ["Ge", 0.2664, 0.3553, 0.6124], ["O", 0.4136, 0.0337, 0.7804], ["Sc", 0.6029, 0.7476, 0.6671], ["O", 0.5692, 0.6309, 0.7909], ["O", 0.9393, 0.6891, 0.8267], ["O", 0.3801, 0.573, 0.7069]]}, "structure_after_r2scan": {"lattice_angstrom": [[10.88, 0.0, 0.0], [0.0, 10.88, 0.0], [0.0, 0.0, 31.911]], "sites_fractional": [["Si", 0.021, 0.0291, 0.4243], ["Si", 0.2289, 0.2309, 0.4269], ["Si", 0.9696, 0.4686, 0.4285], ["Si", 0.2718, 0.7754, 0.4248], ["Si", 0.482, 0.9787, 0.4235], ["Si", 0.7666, 0.2579, 0.4264], ["Si", 0.5187, 0.5314, 0.429], ["Si", 0.7313, 0.7412, 0.4248], ["Si", 0.1202, 0.3736, 0.3854], ["Si", 0.3726, 0.1262, 0.3846], ["Si", 0.1237, 0.8781, 0.3845], ["Si", 0.3735, 0.6258, 0.3845], ["Si", 0.6214, 0.376, 0.3884], ["Si", 0.877, 0.1295, 0.3816], ["Si", 0.6255, 0.8778, 0.3813], ["Si", 0.8742, 0.6223, 0.3866], ["Si", 0.0023, 0.2522, 0.3396], ["Si", 0.2505, 0.0002, 0.3408], ["Si", 0.9986, 0.7489, 0.3426], ["Si", 0.2479, 0.498, 0.3423], ["Si", 0.4993, 0.2521, 0.3427], ["Si", 0.7529, 0.0017, 0.3403], ["Si", 0.4996, 0.7484, 0.3403], ["Si", 0.7468, 0.4994, 0.3426], ["Si", 0.125, 0.125, 0.2983], ["Si", 0.375, 0.375, 0.2983], ["Si", 0.125, 0.625, 0.2983], ["Si", 0.375, 0.875, 0.2983], ["Si", 0.625, 0.125, 0.2983], ["Si", 0.875, 0.375, 0.2983], ["Si", 0.625, 0.625, 0.2983], ["Si", 0.875, 0.875, 0.2983], ["Si", 0.0, 0.0, 0.2557], ["Si", 0.25, 0.25, 0.2557], ["Si", 0.0, 0.5, 0.2557], ["Si", 0.25, 0.75, 0.2557], ["Si", 0.5, 0.0, 0.2557], ["Si", 0.75, 0.25, 0.2557], ["Si", 0.5, 0.5, 0.2557], ["Si", 0.75, 0.75, 0.2557], ["Si", 0.125, 0.375, 0.2131], ["Si", 0.375, 0.125, 0.2131], ["Si", 0.125, 0.875, 0.2131], ["Si", 0.375, 0.625, 0.2131], ["Si", 0.625, 0.375, 0.2131], ["Si", 0.875, 0.125, 0.2131], ["Si", 0.625, 0.875, 0.2131], ["Si", 0.875, 0.625, 0.2131], ["Si", 0.0, 0.25, 0.1705], ["Si", 0.25, 0.0, 0.1705], ["Si", 0.0, 0.75, 0.1705], ["Si", 0.25, 0.5, 0.1705], ["Si", 0.5, 0.25, 0.1705], ["Si", 0.75, 0.0, 0.1705], ["Si", 0.5, 0.75, 0.1705], ["Si", 0.75, 0.5, 0.1705], ["Si", 0.125, 0.125, 0.1278], ["Si", 0.375, 0.375, 0.1278], ["Si", 0.125, 0.625, 0.1278], ["Si", 0.375, 0.875, 0.1278], ["Si", 0.625, 0.125, 0.1278], ["Si", 0.875, 0.375, 0.1278], ["Si", 0.625, 0.625, 0.1278], ["Si", 0.875, 0.875, 0.1278], ["Si", 0.0067, 0.9971, 0.0856], ["Si", 0.2501, 0.2501, 0.0837], ["Si", 0.0031, 0.4996, 0.0839], ["Si", 0.2456, 0.7495, 0.0847], ["Si", 0.5006, 0.0035, 0.0854], ["Si", 0.7489, 0.2498, 0.0851], ["Si", 0.5018, 0.5003, 0.0839], ["Si", 0.748, 0.747, 0.0854], ["Si", 0.1292, 0.3765, 0.0389], ["Si", 0.377, 0.1257, 0.0406], ["Si", 0.126, 0.8742, 0.039], ["Si", 0.3721, 0.6265, 0.0427], ["Si", 0.6278, 0.3744, 0.0394], ["Si", 0.8815, 0.1241, 0.0459], ["Si", 0.6237, 0.8754, 0.0444], ["Si", 0.8728, 0.6221, 0.0418], ["Si", 0.9864, 0.2576, 0.0007], ["Si", 0.278, 0.9776, 0.9983], ["Si", 0.9641, 0.7766, 0.0009], ["Si", 0.2705, 0.4904, 0.9964], ["Si", 0.4748, 0.2778, 0.9983], ["Si", 0.7678, 0.9878, 0.0062], ["Si", 0.4804, 0.7702, 0.0029], ["Si", 0.782, 0.4701, 0.998], ["O", 0.144, 0.8654, 0.81], ["O", 0.8844, 0.3621, 0.9837], ["O", 0.5395, 0.2113, 0.866], ["O", 0.222, 0.8188, 0.5563], ["O", 0.5444, 0.2448, 0.5125], ["O", 0.5411, 0.0074, 0.4685], ["O", 0.3037, 0.2777, 0.8992], ["Ge", 0.6637, 0.5367, 0.6014], ["O", 0.6972, 0.8498, 0.8164], ["Sc", 0.9055, 0.3248, 0.9092], ["O", 0.1861, 0.0308, 0.8653], ["Sc", 0.4687, 0.5553, 0.8361], ["Ge", 0.6449, 0.9386, 0.5796], ["O", 0.5495, 0.6925, 0.8718], ["O", 0.55, 0.8625, 0.6197], ["O", 0.7253, 0.1704, 0.4642], ["Ge", 0.7883, 0.0087, 0.6627], ["O", 0.0211, 0.5181, 0.472], ["O", 0.5433, 0.6941, 0.9652], ["Sc", 0.6176, 0.5978, 0.9229], ["O", 0.4291, 0.7249, 0.5362], ["Ge", 0.3804, 0.5587, 0.6503], ["Sc", 0.5815, 0.6614, 0.5109], ["O", 0.901, 0.5994, 0.5568], ["O", 0.3649, 0.7789, 0.7684], ["O", 0.9653, 0.798, 0.6159], ["Sc", 0.474, 0.2253, 0.7939], ["O", 0.9032, 0.1766, 0.7482], ["Ge", 0.8297, 0.535, 0.7188], ["Sc", 0.2836, 0.7353, 0.7132], ["O", 0.7076, 0.7963, 0.5578], ["O", 0.9006, 0.4761, 0.6735], ["O", 0.7744, 0.7163, 0.8963], ["O", 0.2249, 0.9479, 0.6239], ["O", 0.9027, 0.2283, 0.6382], ["O", 0.7292, 0.3262, 0.7017], ["Ge", 0.9343, 0.7247, 0.9044], ["Sc", 0.24, 0.045, 0.7986], ["Ge", 0.4601, 0.3056, 0.9029], ["Sc", 0.7189, 0.7381, 0.7701], ["Ge", 0.2133, 0.4896, 0.7623], ["O", 0.6244, 0.5351, 0.5498], ["O", 0.5355, 0.5827, 0.6333], ["O", 0.7532, 0.6595, 0.6222], ["O", 0.1318, 0.0581, 0.7458], ["Ge", 0.8483, 0.9124, 0.4997], ["O", 0.3692, 0.9089, 0.7013], ["Ge", 0.3449, 0.2996, 0.7031], ["Sc", 0.9565, 0.8014, 0.6787], ["O", 0.2152, 0.5539, 0.9529], ["Ge", 0.6583, 0.8123, 0.8664], ["O", 0.0287, 0.5987, 0.8845], ["O", 0.0642, 0.293, 0.8775], ["O", 0.8647, 0.3652, 0.4404], ["O", 0.2941, 0.2927, 0.4668], ["O", 0.7008, 0.0814, 0.7014], ["Sc", 0.0383, 0.5031, 0.5324], ["Sc", 0.0815, 0.9168, 0.5814], ["Ge", 0.2722, 0.7007, 0.5219], ["O", 0.2228, 0.7687, 0.8941], ["O", 0.9947, 0.7138, 0.9549], ["O", 0.5153, 0.4551, 0.8958], ["O", 0.4756, 0.5134, 0.4783], ["O", 0.9832, 0.8641, 0.8824], ["O", 0.3809, 0.8731, 0.4352], ["Sc", 0.2225, 0.0043, 0.6835], ["O", 0.0223, 0.2108, 0.9532], ["Ge", 0.8153, 0.3513, 0.6545], ["O", 0.2128, 0.5604, 0.535], ["O", 0.7106, 0.3901, 0.6159], ["O", 0.3188, 0.1499, 0.6937], ["Sc", 0.7006, 0.3068, 0.8392], ["O", 0.2153, 0.3788, 0.7226], ["Ge", 0.6166, 0.1061, 0.5036], ["O", 0.52, 0.233, 0.9492], ["O", 0.019, 0.3512, 0.5654], ["Sc", 0.9351, 0.5087, 0.8173], ["Sc", 0.2074, 0.3533, 0.8465], ["Ge", 0.456, 0.8967, 0.7487], ["O", 0.6233, 0.6425, 0.4428], ["O", 0.3419, 0.7206, 0.6476], ["O", 0.2921, 0.2201, 0.8104], ["O", 0.107, 0.4426, 0.8013], ["O", 0.2489, 0.5148, 0.6213], ["O", 0.1555, 0.6303, 0.7463], ["Sc", 0.6479, 0.1031, 0.9148], ["Sc", 0.1639, 0.1563, 0.9152], ["O", 0.5955, 0.8333, 0.7303], ["Sc", 0.361, 0.8441, 0.6013], ["O", 0.3367, 0.3215, 0.5654], ["O", 0.3814, 0.8732, 0.9855], ["O", 0.8644, 0.8831, 0.9878], ["O", 0.6227, 0.9384, 0.8951], ["Ge", 0.7473, 0.1997, 0.7357], ["O", 0.7643, 0.7957, 0.4726], ["O", 0.7506, 0.0174, 0.5246], ["O", 0.3904, 0.3668, 0.654], ["O", 0.7499, 0.506, 0.9499], ["O", 0.9581, 0.9694, 0.466], ["O", 0.7788, 0.2104, 0.8897], ["O", 0.1247, 0.1274, 0.4409], ["O", 0.9366, 0.8462, 0.5401], ["O", 0.7514, 0.0273, 0.6105], ["O", 0.3757, 0.3858, 0.9829], ["Ge", 0.8563, 0.7358, 0.5782], ["O", 0.0274, 0.0845, 0.5793], ["O", 0.8289, 0.4235, 0.8591], ["O", 0.2764, 0.5248, 0.867], ["O", 0.9134, 0.9027, 0.7543], ["O", 0.6716, 0.2022, 0.7835], ["O", 0.5513, 0.3948, 0.8127], ["O", 0.903, 0.6799, 0.7228], ["O", 0.7718, 0.8505, 0.6721], ["Ge", 0.9752, 0.0381, 0.736], ["O", 0.4699, 0.3164, 0.7376], ["Sc", 0.5285, 0.5016, 0.7488], ["Ge", 0.0248, 0.2302, 0.5991], ["Ge", 0.19, 0.6111, 0.9021], ["Sc", 0.4076, 0.3531, 0.5095], ["O", 0.1215, 0.8345, 0.7042], ["O", 0.6763, 0.5927, 0.7126], ["Ge", 0.1362, 0.8766, 0.8648], ["Sc", 0.0314, 0.764, 0.77], ["O", 0.1581, 0.257, 0.631], ["O", 0.2236, 0.7316, 0.4708], ["O", 0.9504, 0.0106, 0.6792], ["O", 0.3567, 0.5011, 0.7867], ["O", 0.5387, 0.0227, 0.5519], ["O", 0.8388, 0.4583, 0.7665], ["O", 0.2293, 0.0439, 0.9563], ["O", 0.7101, 0.0697, 0.9695], ["Ge", 0.2717, 0.3556, 0.6116], ["O", 0.425, 0.0311, 0.7796], ["Sc", 0.6204, 0.7473, 0.666], ["O", 0.5879, 0.6221, 0.7908], ["O", 0.9087, 0.6819, 0.8056], ["O", 0.3976, 0.5705, 0.7059]]}, "definitions": "The barrier for holes is the channel's valence edge less the insulator's, and that for electrons is the insulator's conduction edge less the channel's. By our own rule, the glass's valence edge passes over one filled level for every 20 anions, which in oxides usually puts it 0.2 to 0.7 eV under the highest, and with nitrogen can put it further. Its conduction edge passes over up to as many empty levels that are spread over fewer than ten atoms.", "run_times": ["r²SCAN and HSE06 on the channel's crystal in our DFT code (8 atoms): 26 s on 16 vCPUs (Intel Xeon).", "melt, quench and vibrations of the glass with PET-MAD, 6 runs (110 atoms): 2,510 to 2,590 s each on 4 vCPUs (AMD EPYC).", "r²SCAN relaxation of the glass in our DFT code, 6 runs (110 atoms): 174 to 908 s each on 16 vCPUs (AMD EPYC, Intel Xeon).", "levels of the glass in our DFT code, once with HSE06 and twice with dielectric-dependent PBE0, 6 runs (110 atoms): 329 to 1,428 s each on 16 vCPUs (AMD EPYC).", "melt and quench of the insulator on the channel with PET-MAD, 10 runs (225 atoms): 663 to 1,598 s each on 16 vCPUs (AMD EPYC, Intel Xeon).", "r²SCAN relaxation of the stack in our DFT code, 10 runs (225 atoms): 135 to 292 s each on 16 vCPUs (AMD EPYC, Intel Xeon)."]}